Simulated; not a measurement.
{"formula": "CuRhO2", "space_group": "R-3m", "property": "point defect", "of": {"defect": "interstitial H"}, "method": {"name": "r²SCAN supercell at one k-point, searched from several starting structures in PBEsol, corrected for its size, and set against HSE06's band edges", "program": "VASP 6.6.1, with our DFT code for the band edges and the permittivity, and pydefect 0.10.1 for the correction", "known_error": "Hydrogen's levels were 0.07 eV from measured ones on average in eight semiconductors; formation energies were 0.5 eV off for Schottky and Frenkel pairs, nearly all in halides, and a like calculation of neutral oxygen vacancies was 0.8 eV off."}, "notes": ["Charges from +1 to −1 were calculated, in a supercell of 72 atoms whose images lie 9.6 Å apart. There, at one mean-value k-point, away from Γ, VASP relaxed twelve defect structures with PBEsol, and then, with r²SCAN, the best at each charge that the defect held. A relaxation stops, often at its first step in the second functional, once it is predicted to gain under 4 meV more in the first or 8 meV in the second, and that gain is counted. One that runs out of steps may have up to 50 meV left. The size correction (after Kumagai and Oba) uses a static permittivity of 9.2 to 12.3 by axis.", "H₂ and O₂ are taken as no richer than at 1000 K and 1 bar, and all else is at 0 K. Steam and hydrogen's other gaseous compounds are counted only as solids at 0 K, so in a crystal that hydrogen reduces easily the true formation energy is higher.", "The remaining notes are on the crystal's structure and ground state.", "r²SCAN puts Cu's and Ag's filled d levels too high, so such a compound's gap is typically 0.8 to 1.5 eV too narrow, and can close."], "caution": "Some of these results are doubtful; see the notes after them.", "values": {"host_band_gap_eV": 2.25, "stable_charges": [1, 0], "transition_levels": [{"charges": "+1/0", "above_valence_band_eV": 0.48, "below_conduction_band_eV": 1.77}], "formation_energy_with_fermi_level_at_valence_band_top_eV": {"+1": 1.11, "0": 1.59, "-1": 4.34}, "formation_energy_with_fermi_level_in_mid_gap_eV": 1.59, "growth_for_these_energies": {"favours_the_defect": "most", "chemical_potentials_from_elements_at_0_K_eV": {"H": -0.88}, "in_equilibrium_with": ["elemental Cu", "solid RhO(OH) from Alexandria"]}, "unpaired_electrons": {"+1": 0, "0": 1}, "capture_of_a_carrier": {"charge_before": 1, "captures": "electron", "zero_phonon_line_eV": 1.77, "relaxation_energy_eV": 1.14, "mean_phonon_energy_meV": null, "huang_rhys_factor": null, "classical_barrier_to_nonradiative_capture_eV": null, "emission_peak_if_radiative_eV": 0.63, "emission_width_at_300_K_eV": 0.59}}, "structure": {"cell": {"a": 3.085, "c": 17.024}, "sites": [["Cu", "3a", 0, 0, 0], ["Rh", "3b", 0, 0, 0.5], ["O", "6c", 0, 0, 0.1072]], "relaxed_in": "r²SCAN", "starting_structure": "a measured one from the Crystallography Open Database"}, "ground_state": {"method": "r²SCAN", "program": "our DFT code", "energy_above_hull_meV_per_atom": 0, "magnetic_order": "none"}, "notes_on_the_results": {"notes": ["Aligned by the mean electrostatic potential, HSE06's valence-band top lies 0.80 eV below r²SCAN's, and its conduction-band bottom 0.47 eV above r²SCAN's, whose gap is 0.98 eV with the supercell's settings. Unless it is said below, a deep level stays put while those edges move, so its depth changes by that edge's shift.", "No negative state was found to be stable in the gap (though the crossing (0/−1) lies only 0.50 eV inside the conduction band).", "At a charge of +1, it has 1 O at 1.00 Å. At a charge of 0, with one unpaired electron and 59% of the atoms' spin on three Cu and one H, it has 3 Cu at 1.72 Å.", "From H₂ gas at 1000 K and 1 bar, whatever else that would form, H⁺ costs 0.94 eV with the Fermi level at the valence-band top.", "At a charge of +1 the defect can capture an electron from the conduction-band bottom, which frees 1.77 eV. The atoms then rearrange, by 7.8 amu^½ Å in mass-weighted distance, and give 1.14 eV to phonons, so the emission peaks at 0.63 eV. An atom moves by 1.5 Å or more, so that distance is too long if a like site lies nearer. By the forces that set off that motion, the phonons' mean energy is 22 meV, and so the Huang–Rhys factor is 53. That makes the band 0.37 eV wide at half its height in the cold, and 0.59 eV at 300 K. The two states' parabolas cross 0.09 eV up, which is the classical barrier to capture without light. Any error in HSE06's gap passes into these energies. One pair of parabolas doesn't describe so long a move, so the phonons' energy, the Huang–Rhys factor and the barrier can't be trusted. In our tests in GaN, this method's emission peaks were 0.15 to 0.9 eV too low.", "At a charge of −1, where it isn't stable, the last carriers may be the band's own, which only so small a cell holds near the defect. The level (+1/0) lies inside r²SCAN's own valence band, and would leave the gap if it moved with that edge to HSE06's. Only its likeliest places were calculated, so a lower one may have been missed. Only the nearest neighbours are listed, so longer bonds may be left out."]}, "run_times": {"this_property": ["Our DFT code, r²SCAN single point (4 atoms, 256 k-points): 4 s on 4 vCPUs (AMD EPYC).", "Our DFT code, HSE06 single point with band energies (4 atoms, 432 k-points, bands at 4 k-points): 44 s on 16 vCPUs (AMD EPYC).", "Our DFT code, r²SCAN single point with band energies (4 atoms, 400 k-points, bands at 4 k-points): 6 s on 4 vCPUs (AMD EPYC).", "Our DFT code, r²SCAN DFPT Γ-point phonons, permittivity and Born charges with their ground state (4 atoms, 500 k-points, further k-points of its own for the field's response): 29 s on 4 vCPUs (Intel Xeon Platinum 8488C).", "pydefect, finite-size charge corrections, 13 runs: 2 to 5 s each on 4 vCPUs (AMD EPYC), summing to 32 s.", "Its runs, timed or not, include those on the perfect crystal, and any on an element, but not those behind its hull of competing phases."]}}